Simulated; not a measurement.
{"formula": "GeSeS", "space_group": "Pmm2", "property": "band gap", "method": {"name": "HSE06, without phonons or spin–orbit coupling, but for the values that name the coupling", "program": "dft"}, "notes": ["Coordinates of k are in the reciprocal axes of the conventional cell."], "values": {"band_gap_eV": 0.9, "gap_type": "direct", "valence_top_at": "zone-boundary point k = (0, 0.5, 0.5)", "conduction_bottom_at": "zone-boundary point k = (0, 0.5, 0.5)", "least_direct_gap_eV": 0.9, "band_gap_with_spin_orbit_eV": 0.92}, "structure": {"cell": {"a": 3.516, "b": 3.622, "c": 5.722}, "sites": [["Ge", "1a", 0, 0, 0], ["Se", "1b", 0, 0.5, 0.265], ["S", "1c", 0.5, 0, 0.7538]], "relaxed_in": "r²SCAN+rVV10", "starting_structure": "a calculated one from the Alexandria database"}, "ground_state": {"method": "r²SCAN+rVV10", "program": "dft", "energy_above_hull_meV_per_atom": 50, "band_gap_eV": 0.27, "magnetic_order": "none"}, "notes_on_the_results": {"notes": ["The gap with spin–orbit coupling is HSE06's, plus the 0.02 eV that the coupling adds to the gap in r²SCAN on this structure.", "The remaining notes are on the crystal's structure and ground state.", "The crystal's relaxation began in space group P1 with 3 atoms in the primitive cell, and ended within 0.03 Å of the higher symmetry of space group Pmm2."], "on_the_method": {"known_error": "In our tests on 27 semiconductors to which it gave under 1 eV, HSE06 missed the measured gap by 0.2 eV on average."}}, "run_times": {"this_property": ["HSE06 single point with band energies, 2 runs (3 atoms, 216 k-points): 17 s (bands at 2 k-points) and 19 s (bands at 5 k-points) on 16 vCPUs.", "r²SCAN single point, 2 runs (3 atoms): 5 s (120 k-points) and 9 s (480 k-points) on 4 vCPUs (AMD EPYC).", "r²SCAN single point with band energies, 3 runs (3 atoms, 294 k-points): from 12 s (bands at 22 k-points) to 16 s (bands at 463 k-points) on 4 vCPUs (AMD EPYC), summing to 40 s.", "r²SCAN+SOC single point with band energies (3 atoms, 192 k-points, with a search for the band edges over many further k-points): 30 s on 4 vCPUs (AMD EPYC).", "Together these used 15 vCPU-minutes.", "Of these, the runs added for a study of the band edges with spin–orbit coupling (methods run: r²SCAN, r²SCAN+SOC) used 5.6 vCPU-minutes.", "A calculation may also rest on runs that weren't added for it."]}}